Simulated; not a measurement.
{"formula": "FeP4", "space_group": "P2_1/c", "property": "the paramagnet's gap, local moments and mass enhancement, from its d electrons' repulsion", "method": {"name": "DFT+DMFT, starting from the crystal as relaxed in r²SCAN", "program": "w2dynamics 1.1.5; Quantum ESPRESSO 7.5; TRIQS 4.0.2", "settings": {"double_counting": "fixed", "bands": "pbesol", "kelvin": 600, "anion_u": true}, "run_in": "PBEsol+DMFT at 600 K with a fixed double counting", "by_quantity": ["band gap: PBEsol+DMFT at 600 K with a fixed double counting, paramagnetic"], "in_general": "Dynamical mean-field theory solves open d shells' density–density repulsion by quantum Monte Carlo, without magnetic order, spin–orbit coupling or correlations between atoms. It starts from DFT, with a fixed U lowering anions' p levels. U is from linear response (±0.5 eV), and J 70% of the atom's. Gaps are mostly within 1 eV of measurement (Fe₂O₃'s is nearly doubled), γ within about threefold. Some Mott insulators stay metallic. This calculation starts from PBEsol's bands. In our tests its gaps on r²SCAN's and PBEsol's bands differed by up to about 0.8 eV, either way. On r²SCAN's its γ was lower in 9 of 10 metals, typically by 15%, and so further below measurement in 8. On r²SCAN's bands over a third of the high-spin oxides of Mn, Fe and Co didn't settle, and so got no values. On PBEsol's, the fluoride MnF₂'s gap is 2 to 4 eV too narrow. Quantum ESPRESSO gives the bands and U. TRIQS gives the orbitals and lattice sums, and w2dynamics the Monte Carlo, which TRIQS repeats. Our own scripts run the loop, fit the self-energy, and derive gaps, masses and γ.", "caveats": ["A broad band may give none, though it holds many states. The gap is found from a self-energy that is continued from imaginary frequencies, so gaps that differ by under about 0.4 eV may differ only by noise.", "Hund's coupling, the double counting and the use of a U on anions were chosen here to suit measured gaps, masses and heat capacities, perhaps including this crystal's."]}, "structure": {"cell": {"a": 4.615, "b": 13.641, "c": 6.997, "beta": 101.57}, "sites": [["Fe", "2a", 0, 0, 0], ["Fe", "4e", 0.1426, 0.1695, 0.3812], ["P", "4e", 0.0725, 0.7249, 0.8644], ["P", "4e", 0.1961, 0.5535, 0.2506], ["P", "4e", 0.2636, 0.6129, 0.6953], ["P", "4e", 0.3455, 0.1072, 0.1465], ["P", "4e", 0.3686, 0.056, 0.5706], ["P", "4e", 0.4927, 0.2195, 0.9686]], "relaxed_in": "r²SCAN", "starting_structure": "a calculated one from the Materials Project"}, "values": {"paramagnet's_state_by_DMFT_(insulator_semimetal_bad_metal_damped_metal_or_Fermi_liquid)": "insulator", "paramagnet's_gap_by_DMFT_in_eV": 0.8, "magnetic_ions'_share_of_the_states_at_the_poorer_edge_of_the_gap_by_DMFT_taken_as_0_if_there_is_no_gap_or_a_wide_band_sets_it_in_%": 0, "mass_enhancement_by_DMFT": null, "electronic_heat_capacity_coefficient_γ_by_DMFT_per_formula_unit_in_mJ/(mol_K²)": null, "paramagnet's_largest_lasting_local_moment_along_one_axis_by_DMFT_in_μB": 0, "largest_instantaneous_local_moment_along_one_axis_by_DMFT_in_μB": 1.48}, "notes_on_the_results": {"notes": ["DFT+DMFT of the paramagnet at 600 K, by w2dynamics and TRIQS on Quantum ESPRESSO's PBEsol bands without spin. The p levels are lowered by a fixed U, from linear response in other compounds: 2 eV on P. The d shells have U from linear response and J at 70% of the free atom's: 7.3 and 0.82 eV for Fe1; 7.3 and 0.82 eV for Fe2. The double counting is fixed at the bands' own d counts, which holds the shells near those, in place of the density's feedback.", "The paramagnet is an insulator, with a gap of 0.8 eV, where the bands have a gap of 0.9 eV. In their nearest 0.5 eV, the main bodies of states are 27% Fe1 d and 48% Fe2 d on the filled side and 16% Fe1 d and 29% Fe2 d on the empty one.", "Fe1's d shell holds 7.23 electrons with its share of the bonds (7.19 in the bands), and that number fluctuates by ±0.84. Electrons in each orbital, lowest level first: t₂g 1.64; t₂g 1.72; t₂g 1.78; eg 1.06; eg 1.02.", "Fe1's moment is 1.48 μB at any instant, as a root mean square along one axis, and 0.00 μB of that lasts rather than being screened. Its d states peak at about −0.8 and +0.8 eV from the middle of the gap.", "Fe2's d shell holds 7.24 electrons with its share of the bonds (7.21 in the bands), and that number fluctuates by ±0.84. Electrons in each orbital, lowest level first: t₂g 1.66; t₂g 1.73; t₂g 1.75; eg 1.08; eg 1.02.", "Fe2's moment is 1.48 μB at any instant, as a root mean square along one axis, and 0.00 μB of that lasts rather than being screened. Its d states peak at about −1.0 and +0.9 eV from the middle of the gap. Peaks that lie over 1 eV away are rough, and may merge. A broad band may give none, though it holds many states. The gap is found from a self-energy that is continued from imaginary frequencies, so gaps that differ by under about 0.4 eV may differ only by noise."]}, "run_times": {"this_calculation": ["Quantum ESPRESSO, DFPT@PBEsol linear-response Hubbard U with its ground state (30 atoms, 2 perturbed atoms, coarse k- and q-meshes): 31 min on 16 vCPUs (Intel Xeon)."]}}